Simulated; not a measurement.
{"formula": "Ca3Ga3TaSi2O14", "space_group": "P321", "property": "relaxed structure and ground state", "method": {"name": "RPBE", "program": "dft", "in_general": "The crystal is relaxed with density functional theory in a plane-wave PAW code, using RPBE, a GGA functional, with spin. DFT starts from a learned potential's guess (PET-MAD or PET-OMat) where that lies near the starting structure, and from the starting structure too where the guess goes far. A few collinear magnetic orders are tried wherever a moment survives, and the relaxation keeps the starting symmetry unless such an order lowers it. All this is at 0 K, for perfectly ordered crystals, without zero-point energy, spin–orbit coupling, a Hubbard U or long-range dispersion forces."}, "structure": {"cell": {"a": 8.316, "c": 5.07}, "sites": [["Ca", "3e", 0.4201, 0, 0], ["Ga", "3f", 0.7411, 0, 0.5], ["Ta", "1a", 0, 0, 0], ["Si", "2d", "1/3", "2/3", 0.5496], ["O", "2d", "1/3", "2/3", 0.2314], ["O", "6g", 0.0894, 0.2245, 0.2326], ["O", "6g", 0.1546, 0.6741, 0.6886]], "relaxed_in": "RPBE", "starting_structure": "a measured one from the Crystallography Open Database", "before_relaxation": {"space_group": "P321", "cell": {"a": 8.108, "c": 4.985}, "sites": [["Ca", "3e", 0.4241, 0, 0], ["Ga", "3f", 0.7457, 0, 0.5], ["Ta", "1a", 0, 0, 0], ["Si", "2d", "1/3", "2/3", 0.5502], ["O", "2d", "1/3", "2/3", 0.2305], ["O", "6g", 0.0849, 0.225, 0.2367], ["O", "6g", 0.1572, 0.6806, 0.6871]]}}, "values": {"volume_Å3_per_atom": 13.2, "density_g_per_cm3": 4.32, "formation_energy_eV_per_atom": -2.487, "band_gap_eV": 3.86, "least_direct_gap_eV": 3.99, "magnetic_order": "none"}, "measured": ["Measured at an unlisted temperature: a = 8.108 Å and c = 4.985 Å (Zeitschrift für Kristallographie - New Crystal Structures 218, 389, 2003; COD 8100499). The relaxed volume is 7.0% larger. In the measured cell, the relaxed fractional coordinates put every atom within 0.05 Å of its measured place."], "notes_on_the_results": {"notes": ["Relaxed Ca₃Ga₃TaSi₂O₁₄: space group P321, 23 atoms in the primitive cell, 13.20 Å³ per atom, 4.32 g/cm³", "Neighbours: Ca has 8 O (4 at 2.41 to 2.43 and 4 at 2.75 to 2.95 Å). Ga has 4 O (2 at 1.87 and 2 at 1.90 Å) [GaO₄ tetrahedron, angles 101 to 126°]. Ta has 6 O at 2.01 Å [TaO₆ octahedron, angles 84 to 99°]. Si has 4 O (1 at 1.61 and 3 at 1.67 Å) [SiO₄ tetrahedron, angles 104 to 115°]. O1 has 1 Si at 1.61 Å and 3 Ca at 2.75 Å. O2 has 1 Ga at 1.87 Å, 1 Ta at 2.01 Å (Ga–O–Ta 118°) and 1 Ca at 2.41 Å. O3 has 1 Si at 1.67 Å, 1 Ga at 1.90 Å (Si–O–Ga 123°) and 2 Ca at 2.43 and 2.95 Å. The shortest Ga–Si distance is 3.14 Å, Ga–Ta 3.33 Å, Ca–Si 3.38 Å, Ca–Ta 3.49 Å, Ca–Ga 3.68 Å and Ga–Ga 3.73 Å.", "Formation energy: −2.487 eV per atom, from fcc Ca (space group Fm-3m), α-Ga (space group Cmce), bcc Ta (space group Im-3m), Si (space group Fd-3m) and O₂ molecules.", "Magnetism: no moments survive from a start with parallel spins.", "Band gap (RPBE): 3.86 eV, indirect, from a point near k = (0, 0, 0.33) to Γ. The least direct gap is 3.99 eV, at Γ. Here k is in the reciprocal axes of the conventional cell."]}, "run_times": {"this_calculation": ["The learned potential PET-MAD, first guess at the structure, which DFT may not use (23 atoms): 10 s on 4 vCPUs (AMD EPYC).", "RPBE single point, 2 runs (23 atoms): 21 s (36 k-points, spin-polarised) and 37 s (180 k-points) on 4 vCPUs (AMD EPYC).", "RPBE relaxation (23 atoms, 36 k-points, 8 steps): 97 s on 4 vCPUs (AMD EPYC).", "RPBE single point with band energies (23 atoms, 36 k-points, bands at 58 k-points): 13 s on 16 vCPUs (AMD EPYC).", "RPBE single point with band energies (23 atoms, 36 k-points, bands at 13 k-points): 24 s on 4 vCPUs (Intel Xeon).", "Together these used 16 vCPU-minutes."]}}